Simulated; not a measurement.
{"formula": "Bi2Ti4O11", "space_group": "C2/c", "property": "point defect", "of": {"defect": "interstitial Bi"}, "method": {"name": "r²SCAN supercell at one k-point, searched from several starting structures in PBEsol, corrected for its size, and set against HSE06's band edges", "program": "VASP 6.6.1, with our DFT code for the band edges and the permittivity, and pydefect 0.10.1 for the correction"}, "notes": ["Charges from +5 to +1 were calculated, in a supercell of 102 atoms whose images lie 9.3 Å apart. There, at one mean-value k-point, away from Γ, VASP relaxed 19 defect structures with PBEsol, and then, with r²SCAN, the best at each charge that the defect held. A relaxation stops, often at its first step in the second functional, once it is predicted to gain under 4 meV more in the first or 8 meV in the second, and that gain is counted. One that runs out of steps may have up to 50 meV left. The size correction (after Kumagai and Oba) uses a static permittivity of 28 to 72 by axis."], "caution": "Some of these results are doubtful; see the notes after them.", "values": {"host_band_gap_eV": 3.6, "stable_charges": [5, 3, 1], "further_charges_may_be_stable": true, "transition_levels": [{"charges": "+5/+3", "above_valence_band_eV": 0.86, "below_conduction_band_eV": 2.74}, {"charges": "+3/+1", "above_valence_band_eV": 3.14, "below_conduction_band_eV": 0.45}], "formation_energy_with_fermi_level_at_valence_band_top_eV": {"+5": -5.54, "+4": -4.57, "+3": -3.82, "+1": 2.46}, "formation_energy_with_fermi_level_in_mid_gap_eV": 1.57, "growth_for_these_energies": {"favours_the_defect": "most", "chemical_potentials_from_elements_at_0_K_eV": {"Bi": 0.0}, "in_equilibrium_with": ["elemental Bi"]}, "opposite_growth": {"chemical_potentials_from_elements_at_0_K_eV": {"Bi": -1.79}, "in_equilibrium_with": ["O₂ gas at 1000 K and 1 bar", "solid TiO₂ from the Materials Project"], "adds_to_formation_energy_eV": 1.79}, "capture_of_a_carrier": {"charge_before": 5, "captures": "electron", "zero_phonon_line_eV": 2.63, "relaxation_energy_eV": 0.6, "mean_phonon_energy_meV": 62, "huang_rhys_factor": 9.7, "classical_barrier_to_nonradiative_capture_eV": 1.7, "emission_peak_if_radiative_eV": 2.03, "emission_width_at_300_K_eV": 0.5}}, "structure": {"cell": {"a": 14.673, "b": 3.805, "c": 15, "beta": 93.01}, "sites": [["Bi", "8f", 0.1788, 0.1717, 0.3197], ["Ti", "8f", 0.0522, 0.2508, 0.6403], ["Ti", "8f", 0.1464, 0.26, 0.0171], ["O", "4e", 0, 0.7718, 0.25], ["O", "8f", 0.054, 0.2496, 0.9254], ["O", "8f", 0.0786, 0.2519, 0.1285], ["O", "8f", 0.1376, 0.2469, 0.5345], ["O", "8f", 0.1839, 0.259, 0.7228], ["O", "8f", 0.2308, 0.2335, 0.9171]], "relaxed_in": "r²SCAN", "starting_structure": "a measured one from the Crystallography Open Database"}, "ground_state": {"method": "r²SCAN", "program": "our DFT code", "energy_above_hull_meV_per_atom": 0, "magnetic_order": "none"}, "notes_on_the_results": {"notes": ["Aligned by the mean electrostatic potential, HSE06's valence-band top lies 0.57 eV below r²SCAN's, and its conduction-band bottom 0.48 eV above r²SCAN's, whose gap is 2.54 eV with the supercell's settings. These values leave out spin–orbit coupling, which hardly changes the ground state's gap. Unless it is said below, a deep level stays put while those edges move, so its depth changes by that edge's shift.", "The level (+5/+3) takes more than one electron at once (negative U), and there the charge +4 lies 0.11 eV higher. The level (+3/+1) is where those two charges cross, but the charge +2 may be stable between them, since its electron might trap itself in so polar a crystal, and no distortion that would trap it was calculated. The charge of +1 may not be stable at all, since the state at a charge of +2 may lie lower. It isn't known whether the defect can turn negative.", "At a charge of +3, it has 6 O at 2.22 to 2.59 Å, and one Bi atom has moved 1.1 Å away from it. At a charge of +1, it has 6 O at 2.31 to 2.81 Å and 1 Ti at 2.70 Å, and one Bi atom has moved 0.9 Å away from it. At a charge of +5, it has 5 O at 2.11 to 2.27 Å, and one Bi atom has moved 1.0 Å away from it.", "At a charge of +5 the defect can capture an electron from the conduction-band bottom, which frees 2.63 eV. The atoms then move, by 3.0 amu^½ Å in mass-weighted distance, and give 0.60 eV to phonons, so the emission peaks at 2.03 eV. Of that relaxation, 0.14 eV is the correction for the cell's size, mostly for the ions' polarisation beyond it. The motion and its forces are only those within the cell. By the forces that set off that motion, the phonons' mean energy is 62 meV, and so the Huang–Rhys factor is 9.7. That makes the band 0.46 eV wide at half its height in the cold, and 0.50 eV at 300 K. The two states' parabolas cross 1.7 eV up, which is the classical barrier to capture without light. Any error in HSE06's gap passes into these energies. This capture is at the level (+5/+4), 0.97 eV above the valence-band top and 2.63 eV below the conduction-band bottom. That isn't among the levels above, since the state at a charge of +4 misses being stable by 0.11 eV where it comes nearest. In that state, with one unpaired electron and 56% of the atoms' spin on four O and one Bi, it has 5 O at 2.12 to 2.29 Å, and one Bi atom has moved 1.0 Å away from it. Stiff modes rule the phonons' mean energy, so the Huang–Rhys factor is a lower bound. In our tests in GaN, this method's emission peaks were 0.15 to 0.9 eV too low.", "At a charge of +5 the correction for the cell's size is 1.8 eV. It takes the charge as a point, and hasn't been tested here at so high a charge, so what rests on that state is less sure than usual.", "These further numbers aren't settled. With a calculated band mass of 1.4 free-electron masses, a hydrogen-like model would bind the electron at a charge of +2 by roughly 0.063 eV. With a calculated band mass of 1.4 free-electron masses, a hydrogen-like model would bind the electron at a charge of 0 by under 0.01 eV.", "No charge more negative than +1 was calculated. The defect may rearrange again to take more carriers, so which of those are stable isn't known.", "These numbers aren't settled, and are only for information. With the Fermi level at the valence-band top, the formation energy came out at 6.05 eV or less at a charge of 0. A bound isn't a run's energy, but that of the next charge with a weakly bound carrier added.", "O₂ is taken as no richer than at 1000 K and 1 bar, and all else is at 0 K. With the Fermi level less than 1.27 eV above the valence-band top its energy is below zero, so it would form until it had pushed the Fermi level back.", "The size correction reaches 1.8 eV, so the energy at a charge of +5 is less sure. Each charge's spin was chosen at a k-point that splits degenerate levels, and in PBEsol unless another came close there, so a higher one may be the true one. Only its likeliest places were calculated, so a lower one may have been missed. Only the nearest neighbours are listed, so longer bonds may be left out. In such a compound of Bi and Ti, HSE06's gap may be too wide as well as too narrow, and the levels' depths err with it. The edges' error also passes into the formation energies of charged states, and of those with a shallow or localised carrier.", "The remaining notes are on the crystal's structure and ground state.", "Without spin–orbit coupling, a wide gap in r²SCAN of an oxide of Bi is typically within about 10% of the measured edge of absorption."], "on_the_method": {"known_error": "This sort of defect wasn't checked systematically, but donors' levels deeper than 0.1 eV were 0.4 eV from measured ones on average, and anion vacancies' 0.6 eV; formation energies were 0.5 eV off for Schottky and Frenkel pairs, nearly all in halides, and a like calculation of neutral oxygen vacancies was 0.8 eV off."}}, "run_times": {"this_property": ["Our DFT code, r²SCAN single point (34 atoms, 24 k-points): 19 s on 4 vCPUs (AMD EPYC).", "Our DFT code, HSE06 single point with band energies (34 atoms, 24 k-points, bands at 3 k-points): 5.1 min on 16 vCPUs (AMD EPYC).", "Our DFT code, r²SCAN single point with band energies (34 atoms, 54 k-points, bands at 4 k-points): 12 s on 16 vCPUs (AMD EPYC).", "Our DFT code, r²SCAN DFPT Γ-point phonons, permittivity and Born charges with their ground state (34 atoms, 48 k-points, further k-points of its own for the field's response): 2.9 min on 16 vCPUs (AMD EPYC).", "Our DFT code, r²SCAN DFPT Γ-point phonons with their ground state (34 atoms, 150 k-points): 6.1 min on 16 vCPUs (AMD EPYC).", "pydefect, finite-size charge corrections, 25 runs: 2 to 3 s each on 4 vCPUs, summing to 61 s.", "Its runs, timed or not, include those on the perfect crystal, and any on an element, but not those behind its hull of competing phases."]}}